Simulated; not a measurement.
{"formula": "Ag3ZnGa3", "space_group": "P6_3/m", "property": "optical response and colour of a metal", "method": {"name": "r²SCAN", "program": "dft", "known_error": "In our tests on 21 metals, its reflectance near 633 nm missed the measured one by 4 percentage points in the median, but by 19 to 28 in copper, TiN and AuAl₂, and in an earlier test by 38 in VN."}, "notes": ["The spectrum is that of independent particles, without local fields or spin–orbit coupling. The free electrons' damping isn't calculated, but taken as 0.1 eV. The transitions between bands are smeared by 0.1 eV, and their lifetimes, which would smooth peaks and dips, are left out.", "A reflectance is a flat surface's at normal incidence, and the colour is that of its mirror reflection in daylight. They and ε are means over polarisations. The film is free-standing and has that mean ε, and the sunlight is AM1.5G. The sphere is far smaller than the wavelength, and a value for a range is a mean over photon energy.", "r²SCAN puts the filled d bands of Ag too high, so any transitions from them begin too low, in a true metal by some tenths of an eV.", "The lowest plasmon is taken as the first energy at which ε₁ rises through zero with an ε₂ under 2, or under 5 if that zero is sharp. The strongest peak of energy loss can lie far higher. Over 8 eV ε₁ often grazes zero, so the plasmon can be many eV wide, and another zero could have counted. Its energy hasn't been tested against measurement."], "structure": {"cell": {"a": 7.433, "c": 4.892}, "sites": [["Ag", "6h", 0.4746, 0.0923, 0.25], ["Zn", "2c", "1/3", "2/3", 0.25], ["Ga", "6h", 0.0511, 0.8108, 0.25]], "relaxed_in": "r²SCAN", "starting_structure": "a calculated one from the Alexandria database"}, "values": {"unscreened_plasma_energy_of_free_electrons_eV": 5.71, "least_unscreened_plasma_energy_over_polarisations_eV": 5.0, "polarisation_of_plasmon_and_onset": "along c", "lowest_plasmon_eV": 11.37, "interband_onset_eV": null, "reflectance_percent": {"450 nm": 81, "550 nm": 81, "633 nm": 82, "650 nm": 82}, "permittivity_at_633_nm": {"ε1": -32, "ε2": 26}, "interband_ε2": {"0.5 eV": 167, "0.75 eV": 89, "1 eV": 77, "1.25 eV": 70, "1.5 eV": 46, "2 eV": 25, "3 eV": 8.5, "5 eV": 2.7}, "plasmonic_quality_−ε1/ε2_at_633_nm": 1.2, "colour_CIELAB": {"L*": 92, "a*": 0, "b*": 0, "C*": 0}, "sunlight_absorbed_by_an_opaque_piece_percent": 18, "daylight_through_a_10_nm_film_percent": 14, "width_of_hyperbolic_range_eV": 0.0, "absorption_of_a_small_sphere_in_water_um2_per_um3": {"400 to 700 nm": 6.8, "700 to 1350 nm": 1.7}, "mean_interband_ε2_from_800_to_2500_nm": 83}, "ground_state": {"method": "r²SCAN", "program": "dft", "energy_above_hull_meV_per_atom": 96, "magnetic_order": "none"}, "notes_on_the_results": {"notes": ["The free electrons' plasma energy is 5.71 eV (5.0 across c and 6.9 along c). The plasmon is given for light polarised along c, where the crystal conducts best. With the transitions between bands, the lowest plasmon lies at 11.37 eV, where that polarisation's ε₁ rises through zero and ε₂, with the free electrons' part, is 0.99.", "For light polarised along c, the ε₂ of the transitions between bands is already over 1 at 0.3 eV, the lowest energy that is looked at, so no onset is given. A clear window, in which it stays under 1 just above the plasmon, is looked for only where the plasmon lies under 5 eV.", "At 633 nm, depending on the polarisation, it reflects 79% across c and 86% along c, a contrast of 7 points.", "The absorption of a small sphere of it in water has no strong, clear peak between 0.5 and 5 eV, but rises to 198 μm² per μm³ by 5 eV. The sphere's plasmon needs ε₁ near −3.5 and a small ε₂."]}, "run_times": {"this_property": ["r²SCAN single point with independent-particle optics (14 atoms, 324 k-points, 179 bands, k·p interpolation between the k-points): 3.8 min on 4 vCPUs (Intel Xeon)."]}}